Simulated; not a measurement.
{"material": "amorphous Al₃₂La₃₁Si₂₅Zr₁₂ oxide", "nominal_atomic_percent": {"Al": 11.92, "La": 11.55, "O": 62.76, "Si": 9.31, "Zr": 4.47}, "how_its_cells_were_made": "The learned potential PET-MAD-S 1.6 cooled 6 melts of about 102 atoms (starting temperature 3800 to 4300 K) at 84 to 94 K/ps, with its pressure corrected to DFT's, to 45% of their starting temperature, and then to 300 K in a few ps. VASP, in r²SCAN+rVV10 without spin, then relaxed each glass's atoms and volume at 0 K. Springs kept the hot anions from pairing. So fast a quench leaves more disorder than a real glass has, and the composition may really crystallise or unmix.", "cell": "Number 2 of 6. One cell's values scatter about the glass's.", "atoms_in_the_cell": {"Al": 12, "La": 12, "O": 64, "Si": 10, "Zr": 4}, "structure": {"method": "A learned potential's quench, last relaxed in r²SCAN+rVV10 by our DFT code.", "cubic_cell_side_angstrom": 11.149, "positions_angstrom": {"Al": [[10.15, 2.03, 1.75], [5.76, 9.84, 5.94], [4.8, 7.85, 3.46], [8.01, 1.48, 10.19], [7.56, 10.9, 7.57], [6.51, 6.84, 5.94], [3.21, 2.62, 8.62], [5.56, 5.5, 2.21], [2.65, 5.58, 9.76], [10.0, 6.9, 2.21], [3.46, 4.58, 3.63], [1.02, 2.27, 6.59]], "La": [[9.99, 8.09, 5.29], [6.1, 2.21, 2.09], [4.54, 8.77, 8.95], [10.4, 9.75, 0.12], [8.68, 4.58, 4.51], [8.26, 4.67, 0.41], [7.24, 3.47, 7.77], [2.5, 3.36, 0.79], [1.82, 7.06, 2.04], [11.06, 5.4, 7.54], [2.81, 10.81, 1.99], [10.92, 2.39, 9.61]], "O": [[4.4, 3.95, 2.3], [4.9, 10.37, 10.65], [8.16, 2.38, 5.69], [5.8, 2.01, 4.74], [5.94, 7.39, 2.18], [4.33, 6.24, 9.39], [0.38, 9.97, 6.43], [8.0, 10.05, 1.72], [7.5, 1.17, 8.5], [7.0, 5.43, 9.41], [11.0, 8.34, 2.18], [2.3, 10.8, 4.29], [3.78, 3.63, 5.04], [1.49, 3.31, 7.89], [7.79, 0.87, 3.47], [1.98, 1.38, 9.5], [9.58, 5.97, 9.86], [3.17, 3.88, 9.86], [10.68, 5.66, 1.07], [4.39, 10.85, 5.78], [0.2, 10.65, 8.99], [5.75, 5.23, 0.44], [2.1, 2.23, 3.4], [0.61, 3.44, 5.35], [8.53, 2.59, 1.32], [6.11, 7.6, 10.46], [3.23, 8.37, 6.62], [1.04, 6.92, 5.99], [6.17, 9.83, 7.67], [10.11, 0.33, 2.25], [3.43, 5.8, 6.28], [9.67, 7.4, 7.55], [10.22, 6.2, 3.76], [4.46, 3.51, 7.53], [2.7, 10.21, 8.41], [7.11, 11.05, 5.79], [9.16, 10.25, 7.51], [1.74, 4.71, 3.21], [0.42, 7.63, 10.73], [5.9, 5.12, 5.99], [2.66, 5.86, 0.41], [0.76, 5.02, 9.93], [8.58, 3.14, 9.77], [1.7, 10.34, 11.02], [4.02, 1.49, 0.59], [2.42, 1.24, 6.38], [6.45, 1.36, 11.0], [8.0, 6.74, 5.11], [4.54, 0.65, 3.02], [4.26, 6.14, 3.49], [8.46, 7.06, 1.41], [3.47, 8.66, 2.7], [7.0, 4.59, 2.7], [2.08, 6.61, 8.35], [5.63, 8.27, 5.03], [10.82, 1.28, 7.21], [9.49, 0.66, 10.54], [10.62, 3.12, 3.1], [9.08, 9.82, 4.16], [8.44, 8.69, 10.29], [0.35, 2.35, 0.66], [6.63, 7.35, 7.59], [4.54, 1.48, 9.1], [9.05, 4.59, 6.95]], "Si": [[7.24, 1.31, 4.97], [8.81, 10.79, 2.95], [10.99, 6.16, 10.68], [0.93, 3.33, 3.77], [4.93, 0.85, 10.51], [4.41, 4.52, 6.29], [10.65, 10.82, 7.49], [1.78, 10.92, 9.51], [5.7, 6.03, 10.18], [2.43, 6.97, 6.8]], "Zr": [[8.23, 7.27, 8.82], [2.4, 10.25, 6.17], [7.2, 8.43, 0.86], [3.77, 1.39, 4.69]]}}, "density": {"method": "The volume that VASP's r²SCAN+rVV10 gave after the learned potential's quench.", "known_error": "It was 4% from the measured density (root mean square) in 45 oxide glasses and dense films.", "g_per_cm3": 4.39}, "thermal_conductivity": {"method": "Calculated by the harmonic theory of Allen and Feldman, in r²SCAN+rVV10 without spin, by our plane-wave PAW DFT code. That relaxed the cell's atoms again at its volume, to 0.003 eV/Å, and found its force constants by perturbation theory, at 500 eV and Γ. They were interpolated to 4×4×4 wavevectors, with the long-ranged forces of the Born charges. A mode's diffusivity sums its couplings to the others by the heat flux, and we gave that sum's delta function a Gaussian's standard deviation of 1.2 meV, which is four spacings of the lower half of the modes. The modes have Bose–Einstein statistics, and the structure is frozen at every temperature. Anharmonicity, the long free paths of sound waves, any electrons' heat and a film's interfaces are left out.", "known_error": "It usually reads low, and it failed its check on films. For about 55 bulk oxide glasses at room temperature, it gave a median 0.8 of the measured value, and 0.65 to 1.1 for eight in ten. About a quarter of those were measured as diffusivities, which we multiplied by our own heat capacities. For 19 oxide and nitride films the median was 0.8 too, but that range was 0.5 to 1.6, and it predicted the changes between one laboratory's films no better than assuming none. In–Zn and In–Ga–Zn oxides read 0.45 to 0.75, and no oxide of Hf or Zr could be checked. Other temperatures are nearly unchecked, and the cold values can be much lower still, as Si₃N₄'s was at 100 K.", "at_300_k_w_per_m_k": 0.788, "along_x_y_and_z_at_300_k_w_per_m_k": [0.815, 0.753, 0.797], "by_temperature_w_per_m_k": {"100 K": 0.401, "150 K": 0.554, "200 K": 0.661, "250 K": 0.735, "300 K": 0.788, "400 K": 0.855, "500 K": 0.894, "600 K": 0.917}}, "dielectric_response": {"method": "Perturbation theory in r²SCAN+rVV10 by our DFT code, on a shifted 2×2×2 mesh, with the ions' part from the harmonic modes at Γ. One soft mode can dominate that part in a cell.", "known_error": "These weren't themselves checked against measurements. In 356 oxide cells both constants were a median 2% above those of a method in VASP, whose static constant erred by about 25% against measured oxides. That one was 1.6 to 1.8 times too high for five of nine films with much La or Zr, and only 0.4 to 0.6 of the four highest measured constants, those of Nb₂O₅, SrTa₂O₆, LaLuO₃ and a bismuth borate.", "electronic_dielectric_constant": 3.3, "static_dielectric_constant": 13.0, "mean_born_charges_e": {"Al": 2.8, "La": 3.99, "O": -2.07, "Si": 3.27, "Zr": 4.56}}, "run_times": ["r²SCAN+rVV10 relaxation, perturbation theory with a field and Allen–Feldman sums in our DFT code (102 atoms): 543 s on 16 vCPUs (AMD EPYC)."]}